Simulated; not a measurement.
{"formula": "AgAlP2S6", "space_group": "Fdd2", "property": "lattice thermal conductivity", "of": {"temperature_K": 300}, "method": {"name": "the phonons' Boltzmann equation with three-phonon, four-phonon and isotope scattering, and wave-like tunnelling between branches, on forces from r²SCAN", "program": "The DFT code, phono3py 4.13 and FourPhonon 1.3, with our own scripts for the force constants", "known_error": "In our tests near 300 K, some in PBEsol, crystals that were too anharmonic for this method or had imaginary modes came out at 0.3 to 4 times the measured value."}, "notes": ["The crystal is taken as perfectly ordered, and any mixing of its elements on one kind of site, as in a solid solution, would usually lower the conductivity, and greatly if their masses differ widely.", "An element's sites are numbered in the order in which the structure lists them.", "Wavevectors q are in the reciprocal axes of the conventional cell.", "The remaining notes are on the crystal's structure and ground state.", "r²SCAN puts Cu's and Ag's filled d levels too high, so such a compound's gap is typically 0.6 to 1.1 eV too narrow, and can close."], "caution": "Some of these results are doubtful; see the notes after them.", "structure": {"cell": {"a": 7.941, "b": 10.835, "c": 20.786}, "sites": [["Ag", "8a", 0, 0, 0], ["Al", "8a", 0, 0, 0.3304], ["P", "16b", 0.1132, 0.4408, 0.671], ["S", "16b", 0.0054, 0.2762, 0.8421], ["S", "16b", 0.0205, 0.2442, 0.5043], ["S", "16b", 0.0297, 0.265, 0.6643]], "relaxed_in": "r²SCAN", "starting_structure": "a guess, made by putting other elements into another crystal's structure, and relaxing or resizing it with learned potentials"}, "values": {"conductivity_W_per_m_K": null}, "ground_state": {"method": "r²SCAN", "program": "dft", "energy_above_hull_meV_per_atom": 0, "magnetic_order": "none"}, "notes_on_the_results": {"notes": ["The conductivity isn't settled, since at 300 K the calculated widths of its phonons are on average 11.1% of their frequencies, and we trust this perturbation theory only up to 8%. Without four-phonon scattering, whose calculated rates are unsure once they are so high, the mean width would be 6.4%. The fitted force constants give no imaginary phonon.", "The solution itself came to 0.46 W/(m K), as a mean over directions. That and the figures below may be far off, and count as no values. In our tests, crystals that were too anharmonic mostly came out at 0.4 to 0.9 times their measured conductivities, but CuI at 4 times. The force constants were fitted to the forces in 70 randomly displaced supercells, with Born charges found by perturbation theory with r²SCAN.", "By direction, the solution came to 0.30 W/(m K) along a, 0.47 along b and 0.61 along c.", "The heat capacity is 1.57 MJ/(m³ K). In displacements as large as classical thermal motion's, the cubic forces are 16% of the harmonic ones. The strongest bonds set that figure, which says little of a loosely held atom. Over all the modes, most of which carry little heat, the phonons' widths are on average 11.1% of their frequencies, and would be 6.4% without four-phonon scattering. Four-phonon collisions make 23% of the scattering of those that carry the heat.", "Half of the heat is carried by phonons below 111 cm⁻¹, and nine tenths below 281, in a spectrum that reaches 613 and whose widest gap runs from 453 to 541. Half is carried by free paths of over 0.68 nm, in modes that hold 7.6% of the heat capacity. Half is carried by phonons that are faster than 1.2 km/s, and half by those that live longer than 0.65 ps. These medians follow whichever modes still carry the heat, so more scattering can raise them. Those figures are of the mean over directions. In the worst one, half of the heat is carried by modes that hold 3.7% of the heat capacity, and the carriers' velocities have a median component that way of 0.68 km/s, and their lifetimes a median of 0.75 ps. In the best, those are 3.2%, 1.1 km/s and 0.64 ps.", "By frequency, in steps of 50 cm⁻¹ from zero, the shares of the heat are 25, 21, 16, 9, 13, 8 and 4%, with 4% above 350. By branch, counted from the lowest at each wavevector, the first 6 carry 8, 5, 8, 2, 3 and 2%, and the other 54 together 74%.", "These are the 8 modes with the largest shares of the heat on this mesh of 300 wavevectors, each with its number of equivalent wavevectors, its frequency, speed and lifetime, and their joint share: branch 3 at q = (0, 0, 1/3), ×2, 29 cm⁻¹, 4.5 km/s, 2.2 ps, 2.4%; branch 3 at q = (1/5, 0, 0), ×2, 23 cm⁻¹, 2.2 km/s, 4.0 ps, 1.9%; branch 1 at q = (0, 1/5, 0), ×2, 15 cm⁻¹, 2.1 km/s, 5.7 ps, 1.7%; branch 2 at q = (0, 1/5, 1/3), ×4, 18 cm⁻¹, 1.9 km/s, 3.2 ps, 1.3%; branch 1 at q = (1/5, 1/5, 1/3), ×8, 17 cm⁻¹, 1.4 km/s, 2.6 ps, 1.2%; branch 3 at q = (0, 1/5, 0), ×2, 21 cm⁻¹, 2.5 km/s, 2.7 ps, 1.1%; branch 1 at q = (1/5, 1/5, 0), ×4, 14 cm⁻¹, 1.3 km/s, 4.0 ps, 1.0%; branch 5 at q = (0, 1/5, 1/3), ×4, 36 cm⁻¹, 2.6 km/s, 1.2 ps, 0.9%. The modes nearest Γ also stand for the longer waves that the mesh misses, so their shares, and those of the lowest frequencies, depend on the mesh. The four-phonon rates are sampled at random, so the lifetime and share of a mode that is scattered mostly that way can be far off.", "It would be 14% higher without four-phonon scattering, the same with one isotope of each element, and 3% higher by relaxation times. Tunnelling between modes gives 69% of it, or 0.32 W/(m K), which is left out of the shares of the heat above. In grains of 100 nm, whose walls scatter every phonon, it is 0.46 W/(m K), or 100% as much. That includes 0.32 W/(m K) of tunnelling, which was calculated again with the walls' scattering added to the modes' widths. Of the heat in those grains, tunnelling aside, half is carried below 113 cm⁻¹ and nine tenths below 282, and the lowest three branches carry 19%. With tunnelling, the conductivity within such a grain is 0.30 W/(m K) along a, 0.47 along b and 0.61 along c. Tunnelling isn't calculated again for the mean values without four-phonon scattering and with one isotope of each element, but is held at 0.32 W/(m K).", "By the fitted force constants, the lowest optical mode at Γ is 28 cm⁻¹, with 84% of its kinetic energy on Ag and 12% on S; and the lowest mode of the waves that double the cell, at the zone-boundary point q = (0, 0, 1), is 19 cm⁻¹, with 53% of its kinetic energy on Ag and 35% on S (13% on S1 and 11% on S3). Under 40 cm⁻¹ the fit can be off by tens of cm⁻¹, and can hide a weak instability. A mode can be low because its atoms are heavy, so these shares needn't show which atom is held most loosely.", "At 300 K its phonons are strongly damped. Heat then also shifts their frequencies, which is left out, and can change the value by a third or more.", "A separate calculation of its harmonic spectrum, by frozen waves, found no imaginary mode at its own wavevectors.", "The remaining notes are on the crystal's structure and ground state.", "Only estimates put some other structures of this formula higher, so one may still be lower. They rest on stored DFT results in the DFT code's r²SCAN+rVV10, shifted by a fit to the scale of the DFT code's r²SCAN. Only the shift depends on structures that a learned potential relaxed."]}, "run_times": {"this_property": ["Drawing of randomly displaced supercells: 2 s on 4 vCPUs (AMD EPYC).", "r²SCAN single point, 74 runs: from 8 s (60 atoms, 4 k-points) to 60 s (100 atoms, 2×2×2 k-mesh) on 16 vCPUs, summing to 28 min.", "r²SCAN DFPT permittivity and Born charges with their ground state (20 atoms, 32 k-points, further k-points of its own for the field's response): 85 s on 16 vCPUs (Intel Xeon).", "phono3py and FourPhonon, phonon Boltzmann transport with three-phonon scattering and randomly sampled four-phonon processes, after a fit of force constants to given forces (20 atoms, 300 three-phonon q-points): 3.1 min on 16 vCPUs (AMD EPYC).", "Together these used 8.6 vCPU-hours."]}}